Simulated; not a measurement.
{"formula": "ScHfZn4", "space_group": "F-43m", "property": "orbital make-up of the electronic states", "method": {"name": "r²SCAN, with Löwdin's projections of the states", "program": "our DFT code", "known_error": "In our tests on 61 crystals, our DFT code and VASP agreed within 0.05 eV on a centre and 1 point on a share nine times in ten, but another choice of orbitals often changes a share by 10 to 60% of itself, and typically moves a centre by 0.1 eV, or by 0.3 for an early metal's d and 0.7 for a metal's p."}, "notes": ["Our DFT code projects the states on free atoms' orbitals, made orthogonal by Löwdin's method, and our own script averages over energy, so counts and shares are approximate.", "A shell's centre is the mean energy of the middle 80% of its filled states, over all its element's atoms, and its marks are the means around their 10% and 90% points. Its count includes its share of the bonds, so a formally empty shell has one too.", "In our tests against measurement (in arXiv:1505.05245 and arXiv:2007.11150), r²SCAN put the d states of Zn and Cd 1.6 to 3.2 eV too high.", "Energies are from the Fermi level, and states are counted down to −17 eV. A shell may have gaps between its marks, so its centre is a mean and needn't be a level. Weight in a distant band can pull a mark far out, and the centre too.", "Densities of states are of both spins, and are converged to about 5%, except beside narrow peaks and in dips. Those at the Fermi level are averaged over about 0.1 eV, so beside a steep edge they take in its tail.", "The rest of the states lies in shells that aren't named, such as most elements' outer s, or in no orbital, as between the atoms. Most metals' empty p shells aren't projected on, so their neighbours' counts and shares take in part of that weight.", "The d shell of Sc is wide enough to take in part of the neighbours' states, so its weight in the filled states and at the Fermi level can be too high.", "These states are calculated without spin–orbit coupling, which would split Hf 5d.", "The remaining notes are on the crystal's structure and ground state.", "r²SCAN can give a metal moments that are too large, or that the real one lacks, and can choose the wrong order."], "values": {"filled_shells": {"Sc 3d": {"electrons_per_atom": 2.2, "centre_eV": -1.31, "lower_mark_eV": -5.2, "upper_mark_eV": -0.2}, "Hf 5d": {"electrons_per_atom": 3.6, "centre_eV": -1.64, "lower_mark_eV": -5.7, "upper_mark_eV": -0.2}, "Zn 3d": {"electrons_per_atom": 9.9, "centre_eV": -7.39, "lower_mark_eV": -8.0, "upper_mark_eV": -6.9}}, "states_at_the_fermi_level_per_eV_per_atom": 0.5, "mean_states_per_eV_per_atom_in_ranges_from_the_fermi_level": {"−1.5 to 0 eV": 0.61, "−0.3 to 0 eV": 0.76, "0 to 0.3 eV": 0.46, "0 to 1.5 eV": 0.48}, "shares_at_the_fermi_level_percent": {"Hf 5d": 42, "Sc 3d": 32, "Zn 3d": 2, "the rest": 24}, "states_at_the_fermi_level_per_eV_per_atom_of_its_element": {"Sc 3d": 0.98, "Hf 5d": 1.25, "Zn 3d": 0.013}}, "structure": {"cell": {"a": 7.318}, "sites": [["Sc", "4a", 0, 0, 0], ["Hf", "4c", 0.25, 0.25, 0.25], ["Zn", "16e", 0.6247, 0.6247, 0.6247]], "relaxed_in": "r²SCAN", "starting_structure": "a calculated one from the Alexandria database"}, "ground_state": {"method": "r²SCAN", "program": "our DFT code", "energy_above_hull_meV_per_atom": 41, "magnetic_order": "ferromagnetic"}, "notes_on_the_results": {"notes": ["Within 1.5 eV of the Fermi level the density of states, per eV and atom and averaged over about 0.1 eV, is highest (0.96) at −0.30 eV. It stays above half of that from −1.28 to +0.03 eV. Within 1.5 eV of the Fermi level it is lowest (0.29) at +1.25 eV."]}, "run_times": {"this_property": ["Our DFT code, r²SCAN single point with density of states (6 atoms, 9×9×9 k-mesh, 16×16×16 k-mesh for the density of states, spin-polarised): 43 s on 16 vCPUs (Intel Xeon)."]}}